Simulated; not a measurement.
{"guest": "F", "face": "Cu(100)", "about": "F on the face and between the atoms under it. That bears on whether it gathers at the face of a growing film of Cu, or is buried in it.", "coverage": "6 F atoms in the cell, or 10.2 on each nm². One goes under the face while the others stay on their sites.", "method": "Plane-wave PAW DFT in VASP 6.6.1, with its usual datasets at 450 eV. rev-vdW-DF2 made the structures, from the proposals of the learned potential PET-MAD. RPBE, BEEF-vdW and r²SCAN+rVV10 are single points on those, with all lengths scaled to each one's own lattice. The face is an ideal one, in a small cell with no other defect, and energies are electronic unless they say otherwise. The slab is Cu63, 10.8 Å thick with its lowest 18 atoms held, in a cell of 0.59 nm² by 24.3 Å. Its k-mesh is 3×3 for structures and 7×7 for energies, which are extrapolated from a Gaussian smearing of 0.2 eV, and have a dipole correction. The slab's runs have no spin, and each state was tested for a magnet from one start in rev-vdW-DF2. Against rev-vdW-DF2's, lengths are +2.0% in RPBE, +1.6% in BEEF-vdW, -1.0% in r²SCAN+rVV10. A depth is measured from the surface that a ball of radius 4 Å traces as it rolls over the film's nuclei. An atom is on the face where that is negative, shallow down to 2.15 Å, and deep from there to 4.3 Å.", "search": "PET-MAD relaxed 64 layers on the lone atom's sites, and DFT 2 of them. The layer is the lowest whose atoms all stay apart and on the face. The atom that goes under is PET-MAD's most weakly bound, among those whose removal moves no other by over 0.9 Å, if there are any. PET-MAD relaxed 358 starts of that atom, on the face and under it, and found 33 minima that leave the other atoms on their sites. DFT relaxed the lowest few of each zone, and also started in up to three shallow holes where PET-MAD has no minimum. A zone's state is the lowest that ended there. Any structure in which whole planes of the film had slid was set aside, even if lower, since these values are for the unfaulted film. PET-MAD then tried 96 bands between near minima, and 48 pushes of the atom. A top is the highest saddle that DFT converged on the lowest route that was found between two states, and was followed down on both sides. A route may begin at any site on the face whose depth is less than −0.8 Å, since moves along the face are taken to be easier. A lower state or route may exist, and a hop this near the face needn't have the bulk's barrier. Last, as a test, each buried state with a film atom over 0.6 Å off its clean site was shaken at random, by about 0.08 Å an atom, and relaxed again. One such shake can miss an unstable state.", "known_errors": ["Our check against measurements, mostly quoted ones, had only lone atoms in pure metals, with no halogen and only two on a lattice site. It added the interstitials' zero-point energies. For the deepest H's energy against the enthalpy of solution in the bulk, in 14 cases (H), rev-vdW-DF2 was off by a mean 0.11 eV (24% of their mean size), and by 21% in the changes between them, which met our mark. The first figure is 42% in RPBE, 52% in BEEF-vdW and 23% in r²SCAN+rVV10. For the face's state against the deepest, beside the enthalpy of segregation, in 15 cases (C, S, Si and H), rev-vdW-DF2 was off by a mean 0.29 eV (23% of their mean size), and by 56% in the changes between them, which missed our mark. The first figure is 25% in RPBE, 25% in BEEF-vdW and 30% in r²SCAN+rVV10. Those on a lattice site were off by 0.70 eV (50%) and 0.75 eV (79%), against measurements that we had marked beforehand as weak.", "For the barriers against measured ones, most of which are of diffusion in the bulk and were set beside the inner hop's, in 15 cases (C, H, N and O), rev-vdW-DF2 was off by a mean 0.24 eV (18% of their mean size), and by 34% in the changes between them, which missed our mark. The first figure is 17% in RPBE, 19% in BEEF-vdW and 19% in r²SCAN+rVV10.", "In random samples, the differences between a case's states and tops moved by a mean 0.01 eV (1% of their mean size) and at most 0.10 eV, in 174 cases, with two more k-points each way in rev-vdW-DF2. Lone atoms' formation energies then moved by a mean 0.01 eV (1% of their mean size) and at most 0.14 eV, in 171 cases. The Bader charges' grid wasn't tested.", "Our DFT code, a second code with its own datasets, differed on the energies between states and tops by a mean 0.02 eV (1% of their mean size) and at most 0.14 eV, in 122 cases, and in r²SCAN+rVV10 by a mean 0.02 eV (1% of their mean size) and at most 0.15 eV, in 122 cases. It didn't repeat the formation energies.", "On lattice sites, a larger slab moved those differences in rev-vdW-DF2 by a mean 0.11 eV (13% of their mean size) and at most 0.53 eV, in 18 cases, and the formation energies by a mean 0.09 eV (5% of their mean size) and at most 0.59 eV, in 20 cases.", "Between the atoms, a larger slab moved those differences in rev-vdW-DF2 by a mean 0.08 eV (4% of their mean size) and at most 0.37 eV, in 9 cases, and the formation energies by a mean 0.05 eV (4% of their mean size) and at most 0.20 eV, in 9 cases.", "With three times the starts, on the same potential, 1 of 119 states and 1 of 15 tops were new or over 0.05 eV lower."], "states": {"on the face": {"mean_formation_energy_eV": {"from": "HF less ½ H2, in the gas", "rev-vdW-DF2": -0.22, "RPBE": 0.08, "BEEF-vdW": -0.16, "r²SCAN+rVV10": -0.47, "range": "0.55 eV, 237% of their mean size", "signs": "differ"}, "in_rev-vdW-DF2": {"depth_Å": -1.62, "height_over_the_clean_face's_outermost_atoms_Å": 1.28, "nearest_neighbours_Å": {"Cu": [2.05, 2.16, 2.18, 2.35]}, "nearest_other_guest_Å": 2.86, "bader_charge_e": -0.66, "largest_move_of_a_film_atom_Å": 0.09, "strain_energy_of_the_film_without_its_guests_on_the_structures_mesh_eV": 0.09, "wavenumbers_cm-1": "100 139 309", "it_and_its_neighbours_Å": "F 0.00 0.00 1.28; Cu 1.14 1.11 -0.01; Cu -1.40 1.13 0.09; Cu 1.15 -1.43 0.09; Cu -1.43 -1.45 0.09; F 2.26 2.24 1.28; F -2.86 -0.31 1.29; F 2.56 -2.57 1.28; F -0.29 -2.85 1.28; F -2.53 2.54 1.28"}}, "shallow": "No minimum was found that leaves the other atoms on their sites. DFT's starts there ended 1 with a further guest on another site, 2 on the face and 1 with one of the film's atoms moved by over 1.5 Å. The lowest structure at that depth, with one of the film's atoms moved by over 1.5 Å, lies +0.82 eV from the state on the face, in rev-vdW-DF2 on the structures' mesh.", "deep": {"energy_over_that_on_the_face_eV": {"rev-vdW-DF2": 2.52, "RPBE": 2.35, "BEEF-vdW": 2.21, "r²SCAN+rVV10": 2.89, "range": "0.68 eV, 27% of their mean size", "signs": "agree"}, "in_rev-vdW-DF2": {"depth_Å": 2.55, "height_over_the_clean_face's_outermost_atoms_Å": -2.5, "nearest_neighbours_Å": {"Cu": [1.98, 2.06, 2.17, 2.28, 2.36, 2.37]}, "nearest_other_guest_Å": 4.46, "bader_charge_e": -0.75, "largest_move_of_a_film_atom_Å": 1.25, "strain_energy_of_the_film_without_its_guests_on_the_structures_mesh_eV": 2.12, "wavenumbers_cm-1": "95 165 358", "it_and_its_neighbours_Å": "F 0.00 0.00 -2.50; Cu -0.73 -0.88 -0.88; Cu 1.27 1.13 -3.68; Cu -1.54 1.10 -3.56; Cu 1.21 -1.62 -3.54; Cu -0.10 2.20 -1.68; Cu -1.46 -1.59 -3.48; F -0.69 1.68 1.58; F 1.98 -0.30 1.48; F 0.03 -3.06 1.51; F -3.33 -2.53 1.83; F 2.68 2.63 1.51"}}}, "barriers": {"rates": "By transition-state theory for one atom, at kT/h over the highest in free energy of the top and the two states, with no tunnelling or count of equivalent paths. Only that atom vibrates, harmonically and as in rev-vdW-DF2, with modes under 50 cm⁻¹ raised to that. At a top it has the two modes across its own motion.", "°C": [200, 300, 400], "from the face to the deep state": {"route": "PET-MAD's route has 5 saddles, of which DFT tried the highest 4. DFT tried the tops of 3 routes.", "inward": {"barrier_eV": {"rev-vdW-DF2": 2.57, "RPBE": 2.39, "BEEF-vdW": 2.26, "r²SCAN+rVV10": 2.93, "range": "0.67 eV, 26% of their mean size"}, "rev-vdW-DF2_zero_point_change_to_the_top_eV": 0.0, "rev-vdW-DF2_prefactor_at_300_°C_per_s": "1.7e+12", "log10_rate_constant_per_s": {"rev-vdW-DF2": [-15.1, -10.4, -7.0], "RPBE": [-13.3, -8.8, -5.7], "BEEF-vdW": [-11.8, -7.6, -4.7], "r²SCAN+rVV10": [-19.0, -13.6, -9.7], "range": [7.2, 6.0, 5.0]}}, "outward": {"no_single_barrier_or_rate": "On PET-MAD the route passes a minimum 2.4 eV under this state, at a depth of -1.6 Å, from which it has to climb 0.4 eV. If it is that deep, it would hold the atom, and the top's height wouldn't give the time that this way takes.", "top_over_this_state_eV": {"rev-vdW-DF2": 0.04, "RPBE": 0.04, "BEEF-vdW": 0.04, "r²SCAN+rVV10": 0.05, "range": "0.01 eV, of values near zero"}}, "top_in_rev-vdW-DF2": {"depth_Å": 2.47, "height_over_the_clean_face's_outermost_atoms_Å": -2.42, "nearest_neighbours_Å": {"Cu": [1.98, 2.06, 2.08, 2.17]}, "nearest_other_guest_Å": 4.24, "bader_charge_e": -0.75, "largest_move_of_a_film_atom_Å": 1.22, "strain_energy_of_the_film_without_its_guests_on_the_structures_mesh_eV": 2.15, "wavenumbers_cm-1": "207 368", "it_and_its_neighbours_Å": "F 0.00 0.00 -2.42; Cu -1.11 -0.61 -0.90; Cu 0.85 1.38 -3.69; Cu 0.88 -1.48 -3.60; Cu 2.03 0.00 -1.64; F 1.36 -0.45 1.57; F -3.25 -2.79 1.90; F 2.30 2.77 1.49; F -0.77 2.42 1.49; F -3.33 0.22 1.47"}, "minima_on_its_two_sides_in_rev-vdW-DF2": {"outer": {"is": "with a further guest on another site", "depth_Å": 2.34, "eV_against_the_top_on_the_structures_mesh": -0.13}, "inner": {"is": "deep", "depth_Å": 2.5, "eV_against_the_top_on_the_structures_mesh": -0.04}}}}, "doubts": ["Some of these results are doubtful; see the notes after them."], "notes_on_the_results": {"doubts": ["The deep state has one of the film's atoms 1.2 Å off its site, so its energy includes that rearrangement.", "The deep state isn't the lowest that was found. A structure with one of the film's atoms moved by over 1.5 Å lies 0.41 eV lower, in rev-vdW-DF2 on the structures' mesh, and such structures weren't sought for themselves.", "The top before the deep state may be too high, as another route couldn't be settled in DFT. The search hadn't ended after 170 DFT calculations.", "The top before the deep state is mainly a motion of other atoms than the one that goes in, so its prefactors are rough."]}, "run_times": ["rev-vdW-DF2 single points on a crystal at several volumes in VASP (1 atoms): 406 s on 16 vCPUs (AMD EPYC).", "RPBE single points on a crystal at several volumes in VASP (1 atoms): 24 s on 16 vCPUs (AMD EPYC).", "BEEF-vdW single points on a crystal at several volumes in VASP (1 atoms): 333 s on 16 vCPUs (AMD EPYC).", "r²SCAN+rVV10 single points on a crystal at several volumes in VASP (1 atoms): 81 s on 16 vCPUs (AMD EPYC).", "a search with the learned potential PET-MAD, 8 runs (63 to 69 atoms): 22 to 10,398 s each on 16 vCPUs (AMD EPYC, Intel Xeon).", "rev-vdW-DF2 relaxation of a slab in VASP, with the learned potential PET-MAD choosing the steps, 19 runs (63 to 69 atoms): 502 to 5,726 s each on 16 vCPUs (AMD EPYC, Intel Xeon).", "rev-vdW-DF2 single point on a slab in VASP, with Bader's charges by critic2, 5 runs (63 to 69 atoms): 979 to 2,457 s each on 16 vCPUs (AMD EPYC).", "RPBE, BEEF-vdW and r²SCAN+rVV10 single points on a slab in VASP, 4 runs (63 to 69 atoms): 5,183 to 9,943 s each on 16 vCPUs (AMD EPYC, Intel Xeon).", "rev-vdW-DF2 test for spin in VASP (63 atoms): 1,705 s on 16 vCPUs (AMD EPYC).", "rev-vdW-DF2 test for spin, force constants of a guest, and single point without it in VASP, 3 runs (69 atoms): 2,336 to 3,134 s each on 16 vCPUs (AMD EPYC, Intel Xeon).", "rev-vdW-DF2 search for a saddle in VASP, with the learned potential PET-MAD choosing the steps, 6 runs (69 atoms): 1,859 to 2,734 s each on 16 vCPUs (AMD EPYC).", "rev-vdW-DF2 relaxations from a saddle's two sides in VASP, with the learned potential PET-MAD choosing the steps, 2 runs (69 atoms): 2,555 to 5,870 s each on 16 vCPUs (AMD EPYC).", "rev-vdW-DF2 band between two minima in VASP, with the learned potential PET-MAD choosing the steps (69 atoms): 26,045 s on 32 vCPUs (Intel Xeon).", "rev-vdW-DF2 relaxation of a molecule, and its single points in four functionals, in VASP, 2 runs (2 atoms): 132 to 278 s each on 16 vCPUs (AMD EPYC, Intel Xeon)."]}